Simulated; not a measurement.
{"formula": "ThRhGa", "space_group": "P-62m", "property": "dilute substitutional solute", "of": {"solute": "Cu"}, "method": {"name": "r²SCAN supercell, relaxed in a fixed cell and corrected for its strain", "program": "dft", "known_error": "In pure non-magnetic metals, plain r²SCAN missed 22 measured heats of solution by 0.13 eV on average and up to 0.5, 32 changes of volume by 0.6 Å³ and up to 3.8, with transition metals' the worst, and 18 bindings with a vacancy by 0.07 eV and up to 0.2, and all three heats at saturation were 0.3 to 0.7 eV too high; no compound was checked."}, "notes": ["One atom of Cu took the place of one of Rh or Ga or Th in a supercell of 54 atoms that repeats every 10.9 Å, and the atoms were relaxed in the fixed cell. Each of four unlike sites was calculated.", "An element's sites are numbered in the order in which the structure lists them.", "The values leave out spin–orbit coupling."], "structure": {"cell": {"a": 7.183, "c": 4.092}, "sites": [["Th", "3f", 0.4154, 0, 0], ["Rh", "1a", 0, 0, 0], ["Rh", "2d", "1/3", "2/3", 0.5], ["Ga", "3g", 0.7664, 0, 0.5]], "relaxed_in": "r²SCAN", "starting_structure": "a calculated one from the Materials Project"}, "values": {"replaces": "Rh", "site": ["Rh", "1a", 0, 0, 0], "heat_of_solution_from_its_element_eV": -0.1, "chemical_potential_of_the_replaced_atom_for_that_heat_from_its_element_eV": -1.51, "heat_of_solution_at_saturation_eV": 0.02, "change_of_volume_Å3_per_solute_atom": -1.1}, "ground_state": {"method": "r²SCAN", "program": "dft", "energy_above_hull_meV_per_atom": 0, "magnetic_order": "none"}, "notes_on_the_results": {"notes": ["Its heat of solution on Rh1 is −0.10 eV, counted from fcc Cu (space group Fm-3m), so dissolving it gives off heat. That is for the growth of the host that favours the solute most, with a chemical potential, counted from the element at 0 K, of −1.51 eV for Rh, in equilibrium with solid ThGa₂ from the Materials Project and solid ThRh from the Materials Project. The heat would be 0.08 eV on Rh2, 0.35 eV on Ga and 1.87 eV on Th, in the growth that favours each. So those differences needn't be site preferences. The Cu prefers the site of Rh1 to that of Ga by 0.44 eV where the host is grown poorest in Rh or Ga, and the site of Rh1 to that of Ga by 0.22 eV where it is poorest in Th. At saturation the heat on Rh1 is 0.02 eV, with chemical potentials, counted from the elements at 0 K, of −0.07 eV for Cu and −1.46 eV for Rh, in equilibrium with solid ThRh from the Materials Project and solid ThCuGa₂ from Alexandria. That heat depends on how stable solid ThCuGa₂ really is, for which only a predicted structure was used. With little or no cost even then, it may dissolve far beyond the dilute limit, or form a compound that isn't listed.", "With the Cu on Rh1, relaxing moves the nearest atoms: 6 Ga by 0.01 Å inwards; 3 Th by 0.04 Å outwards. The Cu stays on the site, and as nearest neighbours has 6 Ga at 2.63 Å and 3 Th at 3.03 Å. By the cell's stress and the host's bulk modulus, each atom of Cu would shrink the crystal by 1.1 Å³, or 5% of a mean atom's volume. The Cu has next to no moment.", "On Rh2 the Cu would change the volume by +0.1 Å³, and has 3 Ga at 2.78 Å and 6 Th at 3.01 Å. On Ga it would change the volume by −2.3 Å³, and has 4 Rh at 2.71 to 2.88 Å, 2 Ga at 2.86 Å and 5 Th at 3.25 Å. On Th it would change the volume by −14.4 Å³, and has 5 Rh at 2.69 to 2.92 Å, 6 Ga at 2.90 to 3.71 Å and 2 Th at 3.55 Å.", "No site between the atoms was calculated. Each cell was relaxed again after the Cu had been pushed 0.3 Å off its place, so that no symmetry could hold it. That gained no more than 0.02 eV. A lower form may still have been missed. Zero-point motion and the entropy of vibrations are left out."]}, "run_times": {"this_property": ["Choice of a supercell: 2 s on 16 vCPUs (AMD EPYC).", "r²SCAN single point, 11 runs: from 33 s (9 atoms, 1,050 k-points) to 7.7 min (54 atoms, 175 k-points) on 16 vCPUs, summing to 29 min.", "r²SCAN relaxation in a fixed cell, 12 runs (54 atoms, 3×3×3 k-mesh): from 33 s (4 steps) to 4.8 min (6 steps) on 16 vCPUs, summing to 27 min.", "Together these used 15 vCPU-hours.", "Its runs, timed or not, include those on the perfect crystal, but not any shared ones behind its elements' energies and its competing phases."]}}